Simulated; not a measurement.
{"subject": "Diffusion of one Ru adatom at an A step (with a square microfacet) of Zn(0001)", "series": ["Adatoms at an A step (with a square microfacet) of Zn(0001), in which the adatom changes", "Ru adatoms at an A step (with a square microfacet) of metals' close-packed faces, in which the substrate's metal changes"], "substrate": "The cell has Zn₁₀₈ and one adatom, in 7.78 × 18.63 Å at 90°, and is 25.7 Å high. It was cut from the hcp crystal (a = 2.594 Å in r²SCAN+rVV10, and r²SCAN+rVV10's c/a of 1.881), with close-packed rows along x, and its lowest 54 atoms are held. The slab is the vicinal (1 0 -1 8) face, whose straight steps have no kinks and lie only four or five rows apart. The clean slab was relaxed in each semilocal method, also from one random shake, which found nothing lower by over 0.02 eV. No other reconstruction was tried, whatever the real face does.", "method": {"r²SCAN+rVV10": "Plane-wave PAW in the DFT code, with a cutoff of 450 eV (the middle of a smooth one), 4 × 2 k-points shifted off Γ, Gaussian smearing of 0.15 eV extrapolated to zero, and a dipole correction. Spin is collinear, with a free moment. Each site and saddle is converged to 0.03 eV/Å on DFT's own forces, and each saddle's DFT curvature along its path is negative or nearly zero, unless a doubt says otherwise. Forces had an SCF tolerance of 1e-6 eV an atom, which is looser than the default. Each energy had the default, and the program's search for lower electronic states.", "PBEsol": "Converged in the same way at its own lattice constant (+0.1%), with a cutoff of 420 eV. Its points began at r²SCAN+rVV10's, and it had no search of its own for other sites or paths.", "RPBE": "Converged in the same way at its own lattice constant (+3.2%), with a cutoff of 420 eV. r²SCAN+rVV10's points didn't give its barriers, so it had a search of its own, from those paths.", "search": "The learned potential PET-MAD-S v1.6.0 and then PET-OMAD-S v1.0.0, corrected to this case's 28 r²SCAN+rVV10 points, proposed the structures. From 18 unlike places it found 2 sites and traced 2 paths between sites. Exchange with the surface's atoms isn't covered. Every energy here is DFT's, but which sites a saddle joins, and the stability of each point in other directions, rest on that corrected potential.", "left_out": "The energies have no zero-point or thermal part, and no spin–orbit coupling. The cell is neutral, and the surface has no defects but those named."}, "known_errors": ["Against 5 measured barriers along steps, r²SCAN+rVV10's median error is 35% (0.27 eV), and against 10 measured Ehrlich–Schwoebel barriers it is 0.15 eV (120% of their mean size), with 0.68 eV the worst. PBEsol's are 39% and 136%, and RPBE's 30% and 98%. Always guessing the median measured value would err by 18% and 0.05 eV (44%), so both miss our marks. It was noticed afterwards that one measured descent probably counts from a trap at the step's brink. Counted so, r²SCAN+rVV10's median error falls to 0.10 eV (85%), which still misses. Real steps have kinks, at which descent can be easier. On flat faces, mostly of metals, r²SCAN+rVV10's barriers have a median error of 26% against 87 measurements, which misses our mark of 20%.", "Against 26 measured adsorption energies of metal atoms, nearly all on metals, r²SCAN+rVV10's median error is 26% (0.53 eV; always guessing the measured median gives 15%), and it binds too strongly in 21. That misses our mark of 10%.", "A harder search from other starts, begun on another potential, was made for 7 random cases of this sort (1 slower one had not ended, and may do worse). It changed none of 27 barriers by over 0.03 eV, and 1 more had a value in only one of the searches. Rearranged structures are only met by chance, and it met one over 0.1 eV below the usual search's lowest in none of those cases.", "In 4 random cases at steps, one more layer with a finer k-mesh and more vacuum changed barriers by a mean of 0.02 eV (4% of their mean size) and at most 0.05 eV, and adsorption energies by a mean of 0.01 eV (1% or less of their mean size) and at most 0.01 eV. It changed one case's Ehrlich–Schwoebel barriers by more, from +0.09 to -0.06 eV by a hop, and from -0.07 to -0.16 by exchange. Wider terraces weren't tried. "], "meanings": "An adsorption energy is from the clean slab and the free atom, and is negative where the atom binds. The terrace's hop runs along the step, between the first and second rows behind the edge's own. A barrier for descending counts from the lowest site at the brink, or from the terrace's if the brink has none. An Ehrlich–Schwoebel barrier is the descent's saddle less that of the terrace's hop. In an exchange the adatom takes the place of an atom of the edge, and pushes it out to the step's foot. Exchange on the terrace and along the foot isn't covered, though on some (100) faces it is the terrace's easier move.", "doubts": ["Some of these results are doubtful; see the notes after them."], "energies_eV": {"barrier for hopping along the step's foot": {"r²SCAN+rVV10": 0.566, "PBEsol": 0.647}, "adsorption energy at the step's foot": {"r²SCAN+rVV10": -5.064, "PBEsol": -6.029}, "adsorption energy in the rearranged structure": {"r²SCAN+rVV10": -6.129}}, "not_found": ["r²SCAN+rVV10 has no barrier for hopping on the terrace, as its search found no stable site or no path for that.", "RPBE has no barrier for hopping on the terrace, as its search found no stable site or no path for that.", "RPBE has no barrier for hopping along the step's foot, as its search found no stable site or no path for that.", "r²SCAN+rVV10 has no barrier for descending by a hop, as its search found no stable site or no path for that.", "RPBE has no barrier for descending by a hop, as its search found no stable site or no path for that."], "agreement_between_methods": ["The barrier for hopping along the step's foot spans 0.081 eV among these 2 methods, or 13% of their mean size.", "The adsorption energy at the step's foot spans 0.965 eV among these 2 methods, or 17% of their mean size.", "They agree on the sign of each energy that more than one of them gives."], "rates_per_second": {"about": "At 25, 100, 250 and 400 °C, for crossing one copy of that saddle from the site that its barrier counts from, by transition-state theory with no tunnelling or recrossing. The prefactors haven't been checked against measurements, and an error of 0.1 eV in a barrier changes a rate 49-fold at 25 °C and 5.6-fold at 400 °C.", "hopping along the step's foot": {"prefactor": "6.2e12, 7.8e12, 1.1e13, 1.4e13 (assumed to be kT/h, so these rates may be tenfold off or more)", "r²SCAN+rVV10": "1.7e3, 1.8e5, 3.8e7, 8.1e8", "PBEsol": "7.2e1, 1.4e4, 6.4e6, 2.0e8", "fastest_over_slowest": "23, 12, 6, 4"}}, "sites_and_saddles_in_r²SCAN+rVV10": {"site at the step's foot": {"nearest_neighbours_A": "1 Zn at 2.33, 1 Zn at 2.41, 1 Zn at 2.64, 1 Zn at 2.65, 2 Zn at 2.71, 1 Zn at 2.77, 1 Zn at 2.78", "distance_beyond_the_edge's_row_A": 1.69, "height_over_the_edge's_row_A": -0.58, "most_displaced_atom_of_the_slab": "Zn, by 0.95 Å, with its neighbours 1 Ru at 2.33, 2 Zn at 2.40 Å", "adatom's_Bader_charge_e": -0.48, "adatom's_Hirshfeld_moment_muB": 0.45, "cell's_moment_muB": 0.51, "change_in_the_work_function_eV": 0.0, "atoms_around_the_adatom_A": "Ru 0.00 0.00 0.00; Zn 0.00 0.93 -2.14; Zn 0.00 -2.30 0.72; Zn 2.56 0.34 -0.55; Zn -2.57 0.34 -0.54; Zn 1.26 2.40 -0.16; Zn -1.26 2.40 -0.16; Zn -1.27 -1.55 -1.92; Zn 1.27 -1.55 -1.92; Zn 2.53 -1.93 0.43; Zn -2.53 -1.93 0.43"}, "saddle along the step's foot": {"nearest_neighbours_A": "1 Zn at 2.47, 1 Zn at 2.49, 1 Zn at 2.52, 1 Zn at 2.55, 1 Zn at 2.59", "distance_beyond_the_edge's_row_A": 2.35, "height_over_the_edge's_row_A": -0.27, "most_displaced_atom_of_the_slab": "Zn, by 0.40 Å", "adatom's_Bader_charge_e": -0.32, "adatom's_Hirshfeld_moment_muB": 1.58, "cell's_moment_muB": 1.59, "change_in_the_work_function_eV": -0.02, "adatom's_rough_share_of_the_motion_along_the_path": 0.18, "atoms_around_the_adatom_A": "Ru 0.00 0.00 0.00; Zn 1.11 -0.15 -2.20; Zn 1.18 -2.19 -0.22; Zn -1.61 -0.15 -1.92; Zn -0.30 2.07 -1.45; Zn -1.48 -2.12 -0.13; Zn 2.26 1.88 -1.08; Zn -0.23 -2.32 -2.62; Zn -2.91 2.01 -1.37; Zn 3.63 -0.14 -1.93"}, "rearranged structure": {"nearest_neighbours_A": "4 Zn at 2.52, 1 Zn at 2.59, 2 Zn at 2.61, 2 Zn at 2.62", "distance_beyond_the_edge's_row_A": 2.42, "height_over_the_edge's_row_A": -0.35, "most_displaced_atom_of_the_slab": "Zn, by 2.62 Å, with its neighbours 1 Zn at 2.50, 1 Zn at 2.53, 1 Zn at 2.58, 1 Zn at 2.59, 1 Zn at 2.61, 1 Ru at 2.62, 2 Zn at 2.71 Å", "adatom's_Bader_charge_e": -0.57, "adatom's_Hirshfeld_moment_muB": 0.0, "change_in_the_work_function_eV": 0.03, "atoms_around_the_adatom_A": "Ru 0.00 0.00 0.00; Zn -1.35 -0.25 -2.11; Zn 1.35 -0.25 -2.11; Zn -1.38 2.03 0.57; Zn 1.38 2.03 0.57; Zn 0.00 1.95 -1.70; Zn 1.27 -2.28 -0.03; Zn -1.27 -2.28 -0.03; Zn -2.60 -0.15 0.29; Zn 2.60 -0.15 0.29; Zn 0.00 -2.45 -2.55; Zn 0.00 4.12 0.14"}}, "clean_surface": {"work_function_eV": {"r²SCAN+rVV10": 4.3, "PBEsol": 4.27, "RPBE": 3.96}}, "free_atom": {"moment_muB": {"r²SCAN+rVV10": 4.0, "PBEsol": 4.0, "RPBE": 4.0}}, "notes_on_the_results": {"doubts": ["The search met a structure in which the atom has gone beneath the surface, or displaced or reacted with its atoms, and which is 1.06 eV lower in r²SCAN+rVV10. So any barriers are those of a metastable adatom, and the barrier to that structure, which wasn't calculated, may be lower.", "At the site at the step's foot one of the slab's atoms has moved by 1.0 Å, so the adatom is partly embedded or the surface has buckled under it.", "At the site at the step's foot an atom far from the adatom has moved by 0.6 Å, so its energy probably depends on the cell's size.", "At the rearranged structure an atom far from the adatom has moved by 2.6 Å, so its energy probably depends on the cell's size."]}, "run_times": ["r²SCAN+rVV10 relaxation of a bulk metal in the DFT code (2 atoms): 10 s on 8 vCPUs (AMD EPYC).", "r²SCAN+rVV10 relaxation of a clean slab (108 atoms): 30 s on one H100.", "search for sites and paths on the learned potential PET-MAD-S v1.6.0 (109 atoms): 506 s on 8 vCPUs (Intel Xeon).", "r²SCAN+rVV10 single points that steer the search in the DFT code, 9 runs (109 atoms): 14 to 25 s each on one H100.", "search for sites and paths on the learned potential PET-OMAD-S v1.0.0, corrected to the DFT points so far, 5 runs (109 atoms): 149 to 664 s each on 8 vCPUs (AMD EPYC, Intel Xeon).", "r²SCAN+rVV10 points that settle a minimum, and its search for lower states, in the DFT code, 3 runs (109 atoms): 35 to 47 s each on one H100.", "r²SCAN+rVV10 points that settle a saddle, and its search for lower states, in the DFT code, 2 runs (109 atoms): 55 to 60 s each on one H100.", "r²SCAN+rVV10 single point of a clean slab, with the search for lower states, in the DFT code (108 atoms): 27 s on one H100.", "r²SCAN+rVV10 states of a free atom in the DFT code (1 atoms): 40 s on 8 vCPUs (AMD EPYC).", "PBEsol relaxation of a bulk metal in the DFT code (2 atoms): 8 s on 8 vCPUs (AMD EPYC).", "PBEsol relaxation of a clean slab, 2 runs (108 atoms): 9 to 20 s each on one H100.", "PBEsol single point of a clean slab, with the search for lower states, in the DFT code (108 atoms): 20 s on one H100.", "PBEsol states of a free atom in the DFT code (1 atoms): 14 s on 8 vCPUs (AMD EPYC).", "PBEsol points that settle a minimum, and its search for lower states, in the DFT code (109 atoms): 33 s on one H100.", "PBEsol points that settle a saddle, and its search for lower states, in the DFT code (109 atoms): 77 s on one H100.", "RPBE relaxation of a bulk metal in the DFT code (2 atoms): 8 s on 8 vCPUs (AMD EPYC).", "RPBE relaxation of a clean slab, 2 runs (108 atoms): 11 to 21 s each on one H100.", "RPBE single point of a clean slab, with the search for lower states, in the DFT code (108 atoms): 20 s on one H100.", "RPBE states of a free atom in the DFT code (1 atoms): 16 s on 8 vCPUs (AMD EPYC).", "RPBE points that settle a minimum, and its search for lower states, in the DFT code, 2 runs (109 atoms): 56 to 108 s each on one H100.", "RPBE points that settle a saddle, and its search for lower states, in the DFT code (109 atoms): 79 s on one H100.", "RPBE single points that steer the search in the DFT code (109 atoms): 13 s on one H100.", "search for sites and paths on the learned potential PET-OMat-S v1.0.0, corrected to the DFT points so far, 2 runs (109 atoms): 46 to 204 s each on 8 vCPUs (Intel Xeon)."]}